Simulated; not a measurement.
{"formula": "Sr3O(OH)4", "space_group": "P-3m1", "property": "electric field gradients and quadrupole couplings", "method": {"name": "r²SCAN+rVV10", "program": "dft", "known_error": "In our tests on 74 crystals, 83 quadrupole couplings of various elements lay typically 10% from the measured ones, and within 25% four times in five, though small ones can be far off."}, "notes": ["The gradients are for atoms at rest. Vzz is the tensor's principal value of largest size. A coupling is the size of eQVzz/h, for the isotope's tabulated quadrupole moment Q (Stone, IAEA, INDC(NDS)-0833, 2021). A site's number counts its element's sites in the structure's order.", "Our tests had no ²H. Where water or a CH₃, NH₃ or NH₄ group turns, a measured coupling is an average, and can be far smaller.", "The remaining notes are on the crystal's structure and ground state.", "The gap in r²SCAN+rVV10 is typically 20 to 30% too narrow, by our tests."], "structure": {"cell": {"a": 3.771, "c": 13.155}, "sites": [["Sr", "1a", 0, 0, 0], ["Sr", "2d", "1/3", "2/3", 0.3889], ["O", "1b", 0, 0, 0.5], ["O", "2d", "1/3", "2/3", 0.0927], ["O", "2d", "1/3", "2/3", 0.7048], ["H", "2d", "1/3", "2/3", 0.1657], ["H", "2d", "1/3", "2/3", 0.7781]], "relaxed_in": "r²SCAN+rVV10", "starting_structure": "a calculated one, made by putting other elements into a structure from the Materials Project or the Crystallography Open Database and relaxing it with the learned potential PET-OMat"}, "values": {"sites": {"Sr1": {"Vzz_1e21_V_per_m2": 4.65, "asymmetry": 0.0, "isotope": "87Sr", "quadrupole_coupling_size_MHz": 34.3, "highest_NQR_line_MHz": 5.72}, "Sr2": {"Vzz_1e21_V_per_m2": 3.75, "asymmetry": 0.0, "isotope": "87Sr", "quadrupole_coupling_size_MHz": 27.7, "highest_NQR_line_MHz": 4.61}, "O1": {"Vzz_1e21_V_per_m2": -0.86, "asymmetry": 0.0, "Vzz_axis": "along c", "isotope": "17O", "quadrupole_coupling_size_MHz": 0.53, "highest_NQR_line_MHz": 0.159}, "O2": {"Vzz_1e21_V_per_m2": 13.8, "asymmetry": 0.0, "Vzz_axis": "along c (towards a neighbouring H)", "isotope": "17O", "quadrupole_coupling_size_MHz": 8.52, "highest_NQR_line_MHz": 2.56}, "O3": {"Vzz_1e21_V_per_m2": 13.5, "asymmetry": 0.0, "Vzz_axis": "along c (towards a neighbouring H)", "isotope": "17O", "quadrupole_coupling_size_MHz": 8.35, "highest_NQR_line_MHz": 2.5}, "H1": {"Vzz_1e21_V_per_m2": 4.76, "asymmetry": 0.0, "isotope": "2H", "quadrupole_coupling_size_MHz": 0.329, "highest_NQR_line_MHz": 0.247}, "H2": {"Vzz_1e21_V_per_m2": 4.57, "asymmetry": 0.0, "isotope": "2H", "quadrupole_coupling_size_MHz": 0.316, "highest_NQR_line_MHz": 0.237}}}, "ground_state": {"method": "r²SCAN+rVV10", "program": "dft", "energy_above_hull_meV_per_atom": 40, "magnetic_order": "none"}, "notes_on_the_results": {"notes": ["By Löwdin's projections, O1's p orbital along the axis of Vzz holds 1.69 electrons, and the two across it 1.67 each on average; O2's p orbital along the axis of Vzz holds 1.45 electrons, and the two across it 1.81 each on average; O3's p orbital along the axis of Vzz holds 1.46 electrons, and the two across it 1.80 each on average. These counts move charge from anions to cations, so they compare only between sites with like neighbours, and to about 0.03 electron. In our tests such counts followed large changes of a gradient, but not always those of about 10%."]}, "run_times": {"this_property": ["r²SCAN+rVV10 single point with electric field gradients (12 atoms, 300 k-points): 10 s on 4 vCPUs (Intel Xeon).", "r²SCAN+rVV10 single point (12 atoms, 300 k-points): 12 s on 4 vCPUs (Intel Xeon).", "Together these used 88 vCPU-seconds."]}}